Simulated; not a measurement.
{"formula": "Ba3Gd2P4S16", "space_group": "Pbcn", "property": "relaxed structure and ground state", "method": {"name": "revPBE", "program": "dft", "in_general": "The crystal is relaxed with density functional theory in a plane-wave PAW code, using revPBE, a GGA functional, with spin. DFT starts from a learned potential's guess (PET-MAD or PET-OMat) where that lies near the starting structure, and from the starting structure too where the guess goes far. A few collinear magnetic orders are tried wherever a moment survives, and the relaxation keeps the starting symmetry unless such an order lowers it. All this is at 0 K, for perfectly ordered crystals, without zero-point energy, spin–orbit coupling, a Hubbard U or long-range dispersion forces."}, "values": {"volume_Å3_per_atom": 27.55, "density_g_per_cm3": 3.29, "formation_energy_eV_per_atom": -1.143, "band_gap_eV": 1.47, "least_direct_gap_eV": 1.47, "magnetic_order": "antiferromagnetic", "net_spin_moment_μB_per_formula_unit": 0.0, "largest_atomic_spin_moment_μB": 6.9}, "structure": {"cell": {"a": 19.825, "b": 10.633, "c": 13.068}, "sites": [["Ba", "4c", 0, 0.1091, 0.25], ["Ba", "8d", 0.2261, 0.2063, 0.5932], ["Gd", "8d", 0.0726, 0.3746, 0.8869], ["P", "8d", 0.1022, 0.4962, 0.1402], ["P", "8d", 0.1307, 0.0685, 0.9488], ["S", "8d", 0.0187, 0.3891, 0.0996], ["S", "8d", 0.0331, 0.1233, 0.9144], ["S", "8d", 0.0684, 0.3229, 0.6693], ["S", "8d", 0.1483, 0.0714, 0.1056], ["S", "8d", 0.1483, 0.1053, 0.3894], ["S", "8d", 0.1507, 0.436, 0.2669], ["S", "8d", 0.1654, 0.4935, 0.5157], ["S", "8d", 0.1893, 0.2122, 0.8844]], "relaxed_in": "revPBE", "starting_structure": "a measured one from the Crystallography Open Database", "before_relaxation": {"space_group": "Pbcn", "cell": {"a": 19.127, "b": 10.28, "c": 12.648}, "sites": [["Ba", "4c", 0, 0.1196, 0.25], ["Ba", "8d", 0.2279, 0.2108, 0.6111], ["Gd", "8d", 0.0737, 0.3714, 0.8871], ["P", "8d", 0.1032, 0.4957, 0.1396], ["P", "8d", 0.131, 0.0597, 0.9517], ["S", "8d", 0.0167, 0.3871, 0.1005], ["S", "8d", 0.032, 0.1165, 0.9139], ["S", "8d", 0.0699, 0.3188, 0.6674], ["S", "8d", 0.1464, 0.0685, 0.1126], ["S", "8d", 0.1505, 0.1185, 0.3946], ["S", "8d", 0.1529, 0.4325, 0.2688], ["S", "8d", 0.1688, 0.4931, 0.5148], ["S", "8d", 0.193, 0.205, 0.8859]]}}, "measured": ["The calculation began from the structure of COD 4000672 (Klawitter et al., Chemistry of Materials, 2005, doi:10.1021/cm051860n)."], "notes_on_the_results": {"notes": ["Relaxed Ba₃Gd₂P₄S₁₆: space group Pbcn, 100 atoms in the primitive cell, 27.55 Å³ per atom, 3.29 g/cm³", "Neighbours: Ba1 has 8 S at 3.34 to 3.59 Å [distorted BaS₈ cube]. Ba2 has 9 S at 3.26 to 3.87 Å. Gd has 8 S at 2.81 to 3.10 Å. P1 and P2 have 4 S at 2.02 to 2.10 Å. S1 and S3 have 1 P at 2.07 to 2.08 Å, 2 Gd at 2.90 to 3.10 Å and 1 Ba at 3.51 to 3.59 Å. S2 and S6 have 1 P at 2.02 to 2.07 Å, 1 Gd at 2.81 to 2.98 Å and 1 Ba at 3.34 to 3.66 Å. S4 has 1 P at 2.08 Å and 3 Ba (1 at 3.33, 1 at 3.44 and 1 at 3.52 Å). S5 has 1 P at 2.03 Å and 2 Ba at 3.26 and 3.46 Å. S7 has 1 P at 2.06 Å, 1 Gd at 2.86 Å and 2 Ba at 3.28 and 3.43 Å. S8 has 1 P at 2.10 Å, 1 Gd at 2.89 Å and 2 Ba at 3.32 and 3.87 Å. The shortest Ba–P distance is 3.96 Å.", "Formation energy: −1.143 eV per atom, from bcc Ba (space group Im-3m), ferromagnetic hcp Gd (space group P6_3/mmc), black P (space group Cmce; measured enthalpies usually start from red P or else from white P, which lies higher) and orthorhombic S₈ (space group Fddd).", "Magnetism: undecided, since the lowest states are too close to rank with confidence. One has a net moment of 3.5 μB per formula unit, and the results here are for another, which is antiferromagnetic, with no net moment. Spins are parallel out to 4.59 Å, and opposed in all of the Gd–Gd pairs at 4.91 Å and in all at 7.06 Å. The spins form (010) layers 2.7 Å apart, two up and two down. The moments within atomic spheres, whose radii are about 0.4 of each atom's shortest bond and so grow with it, are Gd ±6.90 μB. A doubled cell would be over our limit of 160 atoms, so spins that are one cell apart were parallel in every start.", "This is the lowest state found from 25 collinear starts. On the structure relaxed from parallel spins, rougher runs with fewer k-points give the states these energies in meV per Gd, by the share of Gd–Gd pairs that are opposed: this order (none at 4.59 Å, all at 4.91 Å and all at 8.82 Å), −0.4; none at 4.59 Å, all at 4.91 Å and none at 8.82 Å, −0.4; half at 4.59 Å, all at 4.91 Å and half at 8.82 Å, −0.3; 1/4 at 4.59 Å, 3/4 at 4.91 Å and 3/4 at 8.82 Å, −0.3; all at 4.59 Å, all at 4.91 Å and all at 8.82 Å, −0.2; parallel, 0. With the full k-points, and relaxed only where that promised a gain, this state lies 0.4 meV per Gd below parallel spins. Relaxing this order promised next to no gain, so its structure is the one to which the parallel start relaxed. The list leaves out further states, from −0.3 up.", "Band gap (revPBE): 1.47 eV, direct, at Γ. The conduction bands are as low at the zone-boundary point k = (0, 0.5, 0), to within 0.01 eV. Here k is in the reciprocal axes of the conventional cell."]}, "run_times": {"this_calculation": ["The learned potential PET-OMat, first guess at the structure, which DFT may not use (100 atoms): 11 s on 4 vCPUs (AMD EPYC).", "revPBE single point, 29 runs (100 atoms, spin-polarised): from 61 s (4 k-points, light settings) to 13 min (18 k-points) on 16 vCPUs (Intel Xeon), summing to 62 min.", "revPBE relaxation (100 atoms, 4 k-points, spin-polarised, 7 steps): 2.9 min on 16 vCPUs (Intel Xeon).", "revPBE single point with band energies, 2 runs (100 atoms, 18 k-points, spin-polarised): 8.9 min (bands at 20 k-points) and 12 min (bands at 9 k-points) on 16 vCPUs (Intel Xeon).", "Together these used 23 vCPU-hours."]}}